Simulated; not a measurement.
{"formula": "Hf2Zn", "space_group": "I4/mmm", "property": "surface energy and work function", "of": {"face": "(1 0 1)", "termination": "half a plane of Zn, with Hf at 1.06 Å beneath it as cut"}, "method": {"name": "r²SCAN on a slab", "program": "dft", "known_error": "In our r²SCAN tests, work functions were 0.2 eV too low on average and up to 0.7 (37 faces of 16 crystals), and five elements' mean surface energies within 21% of measurement; compounds' are untested."}, "notes": ["The surface stress is rough: in our test on one face of a metal, it went from 0.8 to 1.9 N/m with the mesh and the thickness.", "The cut leaves half of one plane on each side, and a face that ends in a whole plane can have very different values.", "The cut breaks 21.2 Hf–Hf (3.07 to 3.23 Å), 21.2 Hf–Zn (2.89 Å) and 5.3 Zn–Zn (3.23 Å) bonds per nm², for the two new faces together.", "The slab is bare and stoichiometric. A learned potential (PET-OMat) chose its cut and starting positions, from which r²SCAN relaxed it. A reconstruction may have been missed, and no other thickness was tried.", "The values leave out spin–orbit coupling."], "values": {"surface_energy_J_per_m2": 2.1, "work_function_eV": 3.94, "tensile_surface_stress_averaged_over_directions_N_per_m": 2.3, "outer_atoms_move_out_from_slab_middle_A": {"Zn": -0.09}}, "structure": {"cell": {"a": 3.234, "c": 11.2}, "sites": [["Hf", "4e", 0, 0, 0.3416], ["Zn", "2a", 0, 0, 0]], "relaxed_in": "r²SCAN", "starting_structure": "a calculated one from the Materials Project", "slab": {"atoms": 30, "thickness_A": 15.5, "surface_cell": {"a": 3.23, "b": 11.66, "gamma": 90.0}}}, "ground_state": {"method": "r²SCAN", "program": "dft", "energy_above_hull_meV_per_atom": 0, "magnetic_order": "none"}, "notes_on_the_results": {"notes": ["Another cut of this face gives 2.09 J/m², as the mean of its two sides."]}, "run_times": {"this_property": ["The learned potential PET-OMat, first guess at the structure, which DFT may not use (3 atoms): 6 s on 4 vCPUs (AMD EPYC).", "The learned potential PET-OMat, screening and relaxations of candidate slabs, 3 runs (at most 112 atoms): from 22 s (1 face) to 75 s (13 faces) on 16 vCPUs (Intel Xeon), summing to 2.3 min.", "r²SCAN relaxation in a fixed cell, 4 runs (cell with vacuum): from 14 s (9 atoms, 144 k-points, 4 steps) to 99 s (30 atoms, 48 k-points, 5 steps) on 16 vCPUs (AMD EPYC), summing to 4.0 min.", "r²SCAN single point, 5 runs: from 39 s (3 atoms, 3,468 k-points) to 66 s (3 atoms, 3,672 k-points) on 4 vCPUs (AMD EPYC), summing to 4.7 min.", "r²SCAN single point, 3 runs (cell with vacuum): from 53 s (18 atoms, 136 k-points) to 76 s (15 atoms, 153 k-points) on 16 vCPUs (AMD EPYC), summing to 3.3 min.", "Together these used 2.9 vCPU-hours.", "These runs were for 4 cuts of its faces together."]}}